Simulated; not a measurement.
{"formula": "Zr3RhC", "space_group": "Cmcm", "property": "optical response and colour of a metal", "method": {"name": "r²SCAN", "program": "dft", "known_error": "In our tests on 21 metals, its reflectance near 633 nm missed the measured one by 4 percentage points in the median, but by 19 to 28 in copper, TiN and AuAl₂, and in an earlier test by 38 in VN."}, "notes": ["The spectrum is that of independent particles, without local fields or spin–orbit coupling. The free electrons' damping isn't calculated, but taken as 0.1 eV. The transitions between bands are smeared by 0.1 eV, and their lifetimes, which would smooth peaks and dips, are left out.", "A reflectance is a flat surface's at normal incidence, and the colour is that of its mirror reflection in daylight. They and ε are means over polarisations. The film is free-standing and has that mean ε, and the sunlight is AM1.5G. The sphere is far smaller than the wavelength, and a value for a range is a mean over photon energy.", "The lowest plasmon is taken as the first energy at which ε₁ rises through zero with an ε₂ under 2, or under 5 if that zero is sharp. The strongest peak of energy loss can lie far higher. Over 8 eV ε₁ often grazes zero, so the plasmon can be many eV wide, and another zero could have counted. Its energy hasn't been tested against measurement."], "values": {"unscreened_plasma_energy_of_free_electrons_eV": 2.82, "least_unscreened_plasma_energy_over_polarisations_eV": 2.17, "polarisation_of_plasmon_and_onset": "along a", "lowest_plasmon_eV": 14.71, "interband_onset_eV": null, "reflectance_percent": {"450 nm": 43, "550 nm": 54, "633 nm": 54, "650 nm": 54}, "permittivity_at_633_nm": {"ε1": -0.86, "ε2": 19}, "interband_ε2": {"0.5 eV": 70, "0.75 eV": 43, "1 eV": 37, "1.25 eV": 33, "1.5 eV": 27, "2 eV": 19, "3 eV": 12, "5 eV": 9.9}, "plasmonic_quality_−ε1/ε2_at_633_nm": 0.05, "colour_CIELAB": {"L*": 78, "a*": -3, "b*": 9, "C*": 9}, "sunlight_absorbed_by_an_opaque_piece_percent": 43, "daylight_through_a_10_nm_film_percent": 26, "width_of_hyperbolic_range_eV": 0.0, "absorption_of_a_small_sphere_in_water_um2_per_um3": {"400 to 700 nm": 17, "700 to 1350 nm": 4.9}, "mean_interband_ε2_from_800_to_2500_nm": 39}, "structure": {"cell": {"a": 3.323, "b": 11.698, "c": 8.929}, "sites": [["Zr", "4c", 0, 0.061, 0.25], ["Zr", "8f", 0, 0.3712, 0.0611], ["Rh", "4c", 0, 0.7475, 0.25], ["C", "4a", 0, 0, 0]], "relaxed_in": "r²SCAN", "starting_structure": "a calculated one from the Open Quantum Materials Database"}, "ground_state": {"method": "r²SCAN", "program": "dft", "energy_above_hull_meV_per_atom": 30, "magnetic_order": "none"}, "notes_on_the_results": {"notes": ["The free electrons' plasma energy is 2.82 eV (3.6 along a, 2.2 along b and 2.5 along c). The plasmon is given for light polarised along a, where the crystal conducts best. That polarisation's ε₁ first rises through zero at 2.67 eV, but with an ε₂ of 12 that is too damped to count as a plasmon. The lowest zero that is sharp, or has little loss, is the plasmon at 14.71 eV.", "For light polarised along a, the ε₂ of the transitions between bands is already over 1 at 0.3 eV, the lowest energy that is looked at, so no onset is given. A clear window, in which it stays under 1 just above the plasmon, is looked for only where the plasmon lies under 5 eV.", "At 633 nm, by axis, ε is −4.4 + 21i along a, 0.65 + 18i along b and 1.2 + 18i along c. Depending on the polarisation, it reflects 59% along a, 51% along b and 51% along c, a contrast of 8 points.", "The absorption of a small sphere of it in water has no strong, clear peak between 0.5 and 5 eV, but rises to 51 μm² per μm³ by 5 eV. The sphere's plasmon needs ε₁ near −3.5 and a small ε₂.", "From 0.71 eV to 1.62 eV, ε₁ is negative for one polarisation and positive for another, and that is the widest of several such stretches. But to count as hyperbolic it has to be larger in size than ε₂ in both, and no such range is 0.05 eV wide. Within that stretch it comes nearest at 1.18 eV, where ε is −11 + 40i along a, 8.6 + 30i along b and 3.2 + 33i along c."]}, "run_times": {"this_property": ["r²SCAN single point with independent-particle optics (10 atoms, 432 k-points, 216-point k-mesh for the optics, 151 bands, k·p interpolation between the k-points): 1.7 min on 4 vCPUs (AMD EPYC)."]}}